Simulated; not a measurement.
{"formula": "In7GaBi2", "space_group": "C2/c", "property": "relaxed structure and formation energy", "method": {"name": "r²SCAN+rVV10", "program": "dft"}, "notes": ["DFT took every step of the relaxation. No distortion of lower symmetry was looked for, except any that an order of spins or orbitals brings, so the crystal may be unstable against one.", "The values with spin–orbit coupling rest on a further run, with no atom moved. All the others leave it out.", "The hull is built from a list of measured and predicted phases of these elements, in the same method. Most of those were relaxed by a learned potential and then loosely by DFT, which in a few left the potential's cell as it was.", "Without spin–orbit coupling, which lowers free atoms of Tl, Pb, Bi and Po, the cohesive energy is too high.", "The states at the Fermi level are averaged over about 0.1 eV.", "A label such as In1 counts that element's sites, in the structure's order.", "The formation energy is relative to fcc In, α-Ga and rhombohedral Bi.", "Our list of phases has no other structure of this formula, so none was compared."], "caution": "Some of these results are doubtful; see the notes after them.", "values": {"formation_energy_eV_per_atom": 0.028, "energy_above_hull_meV_per_atom": 44, "cohesive_energy_eV_per_atom": 2.64, "band_gap_eV": 0.0, "states_at_fermi_level_per_eV_per_atom": 0.4, "unenhanced_sommerfeld_coefficient_mJ_per_K2_per_mol_of_atoms": 0.95, "density_g_per_cm3": 7.89, "volume_Å3_per_atom": 27.19, "magnetic_order": "none", "formation_energy_with_spin_orbit_eV_per_atom": 0.027, "band_gap_with_spin_orbit_eV": 0.0, "states_at_fermi_level_with_spin_orbit_per_eV_per_atom": 0.41, "dimensions_of_bonding": 3, "is_polar": false, "nearest_neighbours_Å": {"In–Ga": 2.83, "In–In": 3.0, "In–Bi": 3.18}, "neighbours": {"In1": "4 In (2 at 3.16 and 2 at 3.18 Å) and 4 Bi at 3.26 Å", "In2": "2 Ga at 2.97 and 3.00 Å, 2 Bi at 3.18 and 3.22 Å and 9 In at 3.36 to 3.82 Å", "In3": "1 Ga at 2.83 Å, 5 In at 3.00 to 3.46 Å and 2 Bi at 3.23 and 3.28 Å", "In4": "1 Ga at 2.85 Å, 7 In at 3.00 to 3.77 Å and 2 Bi at 3.23 and 3.26 Å", "Ga": "8 In at 2.83 to 3.00 Å [triangular dodecahedron]", "Bi": "8 In at 3.18 to 3.28 Å"}, "lowest_mixture_of_other_formulas": [{"formula": "In", "share_of_atoms": 0.5}, {"formula": "InBi", "space_group": "F-43m", "share_of_atoms": 0.4, "formation_energy_eV_per_atom": -0.04, "structure_is_from": "the Materials Project"}, {"formula": "Ga", "share_of_atoms": 0.1}], "energy_above_that_mixture_meV_per_atom": 44}, "structure": {"cell": {"a": 15.545, "b": 9.112, "c": 9.865, "beta": 128.89}, "sites": [["In", "4e", 0, 0.0099, 0.25], ["In", "8f", 0.0916, 0.3616, 0.0943], ["In", "8f", 0.1457, 0.2678, 0.8164], ["In", "8f", 0.1486, 0.2797, 0.4829], ["Ga", "4e", 0, 0.5043, 0.25], ["Bi", "8f", 0.1744, 0.0303, 0.1712]], "relaxed_in": "r²SCAN+rVV10", "before_relaxation": {"source": "a calculated one from the Alexandria database", "space_group": "C2/c", "cell": {"a": 16.041, "b": 9.192, "c": 9.863, "beta": 127.75}, "sites": [["In", "4e", 0, 0.0082, 0.25], ["In", "8f", 0.1055, 0.3802, 0.1072], ["In", "8f", 0.1459, 0.2678, 0.8177], ["In", "8f", 0.1489, 0.2761, 0.4822], ["Ga", "4e", 0, 0.5016, 0.25], ["Bi", "8f", 0.1662, 0.0417, 0.1639]]}}, "notes_on_the_results": {"notes": ["Started from a learned potential's guess instead, DFT relaxes the crystal into another form, which isn't clearly lower.", "The InBi in the mixture lies 13 meV per atom below a measured form, which is in space group P4/nmm (COD 9008957).", "No moments survive from a start with parallel spins."], "on_the_method": {"known_error": "On compounds with a large volume per atom in our tests, it missed measured formation enthalpies by 0.06 eV per atom and volumes by 1.7% on average. Its competing phases and elements may have used any of our builds. Put on one zero, their energies agreed within 0.13 meV per atom in nine of ten, but about one magnetic run in fifty ended in another state."}}, "run_times": {"relaxation_and_ground_state": ["The learned potential PET-MAD, first guess at the structure, which DFT may not use (20 atoms): 16 s on 4 vCPUs (AMD EPYC).", "r²SCAN+rVV10 single point, 6 runs (20 atoms): from 8 s (4×4×4 k-mesh, light settings) to 27 s (4×4×4 k-mesh, spin-polarised, light settings) on 16 vCPUs, summing to 92 s.", "r²SCAN+rVV10 relaxation, 5 runs (20 atoms): from 19 s (3×3×3 k-mesh, 5 steps) to 1.9 min (4×4×4 k-mesh, 14 steps) on 16 vCPUs, summing to 5.9 min.", "r²SCAN+rVV10 single point with band energies (20 atoms, 96 k-points, bands at 133 k-points): 44 s on 16 vCPUs (Intel Xeon).", "r²SCAN+rVV10 single point with density of states (20 atoms, 45 k-points, 360-point k-mesh for the density of states): 37 s on 16 vCPUs (Intel Xeon).", "r²SCAN+rVV10+SOC single point with density of states (20 atoms, 45 k-points, 360-point k-mesh for the density of states): 1.9 min on 16 vCPUs (Intel Xeon).", "Together these used 2.9 vCPU-hours."]}}